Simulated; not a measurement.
{"material": "amorphous Al₃₉Y₂₆Si₁₈Ba₁₇ oxynitride with 41% N", "family": "silicate glasses and oxynitrides", "design": {"base": "Al", "second": "Si", "second_percent": 18, "third": "Y", "third_percent": 26, "fourth": "Ba", "fourth_percent": 17, "nitrogen": 41}, "nominal_atomic_percent": {"Al": 17.34, "Ba": 7.56, "N": 22.77, "O": 32.77, "Si": 8.0, "Y": 11.56}, "method": "The learned potential PET-MAD-S 1.6 cooled 6 melts of about 99 atoms (starting temperature 3500 to 4200 K) at 77 to 92 K/ps, with its pressure corrected to DFT's, to 45% of their starting temperature, and then to 300 K in a few ps. r²SCAN+rVV10 then relaxed each glass's atoms and volume at 0 K. Springs kept the hot anions from pairing. So fast a quench leaves more disorder than a real glass has, and the composition may really crystallise or unmix. VASP then calculated the cells in r²SCAN+rVV10 at one k-point, without spin. A cell counts as relaxed if no force is over 0.15 eV/Å. A learned potential proposes how the ions follow a strain or a field, and directions in which it slides are pinned. That can leave one cell's modulus a fifth too high. The moduli are Voigt's averages, an upper bound. Neighbours are counted within 1.32 times the cation's usual distance to its three nearest anions, and their means are over the cations. The mean bond length averages each kind of bond's median. The formation energy is from the elements' crystals and molecules, whose runs had their own cutoff and k-meshes, with no correction. The electrons' responses are plain r²SCAN's. The spectrum is of independent electrons on a finer mesh, with the empty bands raised by HSE06's shift. Tauc's line is fitted where α is 30,000 to 200,000 per cm, and no gap is given where it ends well below the cells' lowest transitions. The index is at 633 nm, from ε∞ in a finite field, with that spectrum's dispersion.", "check_against_measurements": {"summary": "Against measurements on dense films and bulk glasses of oxides and oxynitrides, this method's mean error, and its root-mean-square error in a change, were: density 1% low and 5% (45 cases); Young's modulus 18% low and 21% (29 cases); index 1% high and 3% (34 cases); dielectric constant κ 3% low and 37% (76 cases); Tauc gap 13% low and 23% (31 cases, and 1 with no value). Over amorphous materials of all sorts, they were 1% high and 2% for 50 bond lengths, and 1% high and 13% for 53 coordination numbers. No formation energy or thermal conductivity was compared.", "properties": {"density": {"bar": "met", "least_change_taken_as_resolved": "12%"}, "Young's modulus": {"bar": "missed, with an error in a change of 21% (23% among films), against a bar of 11% and 64% for predicting no change", "least_change_taken_as_resolved": "26%"}, "refractive index": {"bar": "missed, with an error in a change of 4.1% among films, against a bar of 3.5% and 19% for predicting no change", "least_change_taken_as_resolved": "7%"}, "dielectric constant κ": {"bar": "missed, with an error in a change of 37% (45% among films), against a bar of 15% and 90% for predicting no change", "least_change_taken_as_resolved": "45%"}, "Tauc gap": {"bar": "missed, with an error in a change of 23%, against a bar of 9% and 39% for predicting no change", "least_change_taken_as_resolved": "26%"}, "mean bond length": {"bar": "missed, with an error in a change of 2.7% among films, against a bar of 2% and 22% for predicting no change", "least_change_taken_as_resolved": "4%"}, "mean coordination number": {"bar": "missed, with an error in a change of 13% (15% among films), against a bar of 10% and 69% for predicting no change", "least_change_taken_as_resolved": "17%"}}}, "density_g_per_cm3": {"mean": 4.24, "standard_error": 0.026, "cells": 6}, "youngs_modulus_gpa": {"mean": 101.968, "standard_error": 3.492, "cells": 6}, "refractive_index": {"mean": 1.97, "standard_error": 0.004, "cells": 4}, "static_dielectric_constant": {"mean": 12.863, "standard_error": 0.477, "cells": 4}, "tauc_gap_ev": {"mean": 3.747, "standard_error": 0.092, "cells": 4}, "mean_coordination": {"mean": 5.109, "standard_error": 0.053, "cells": 6}, "mean_bond_length_angstrom": {"mean": 2.214, "standard_error": 0.012, "cells": 6}, "formation_energy_ev_per_atom": {"mean": -2.517, "standard_error": 0.005, "cells": 6}, "reuss_lower_bound_on_youngs_modulus_gpa": 93.304, "neighbours": {"Al": {"N": {"number": 1.971, "median_distance_angstrom": 1.862}, "O": {"number": 2.068, "median_distance_angstrom": 1.798}}, "Ba": {"N": {"number": 2.4, "median_distance_angstrom": 3.006}, "O": {"number": 4.889, "median_distance_angstrom": 2.768}}, "N": {"Al": {"number": 1.493, "median_distance_angstrom": 1.862}, "Ba": {"number": 0.794, "median_distance_angstrom": 3.006}, "Si": {"number": 0.831, "median_distance_angstrom": 1.722}, "Y": {"number": 1.257, "median_distance_angstrom": 2.367}}, "O": {"Al": {"number": 1.092, "median_distance_angstrom": 1.798}, "Ba": {"number": 1.128, "median_distance_angstrom": 2.768}, "Si": {"number": 0.405, "median_distance_angstrom": 1.673}, "Y": {"number": 1.267, "median_distance_angstrom": 2.317}}, "Si": {"N": {"number": 2.354, "median_distance_angstrom": 1.722}, "O": {"number": 1.646, "median_distance_angstrom": 1.673}}, "Y": {"N": {"number": 2.478, "median_distance_angstrom": 2.367}, "O": {"number": 3.58, "median_distance_angstrom": 2.317}}}, "spectrum": {"note": "Near and below the gap it includes the defect states that so fast a quench leaves.", "photon_energy_ev": [2.7, 3.2, 3.7, 4.2, 4.7, 5.2, 5.7, 6.2, 6.7], "epsilon_2": [0.0, 0.002, 0.057, 0.146, 0.519, 0.923, 1.478, 2.114, 2.721]}, "notes_on_the_results": {"remarks": ["HSE06's highest filled and lowest empty levels at Γ, which may be a defect's, lie 3.20, 3.32, 3.36, 3.39 eV apart in the cells. It puts the six levels on each side of the gap 0.86 eV further apart, on average, than r²SCAN does.", "Tauc's line is fitted to the cells' mean r²SCAN spectrum of independent electrons, raised by that much, where α is 30,000 to 200,000 cm⁻¹. α first reaches 10,000 cm⁻¹ at 4.00 eV and 100,000 cm⁻¹ at 5.15 eV.", "The cells' own indices are 1.963, 1.964, 1.976, 1.979, and those cells' mean density is 4.218 g/cm³."]}, "run_times": ["melt and quench on the learned potential PET-MAD-S 1.6 (with VASP's single points, to correct its pressure), 6 runs (97 to 101 atoms): 7,161 to 7,559 s each on 4 vCPUs (AMD EPYC).", "r²SCAN+rVV10 relaxation in VASP, 6 runs (97 to 101 atoms): 418 to 1,149 s each on 16 vCPUs (AMD EPYC, Intel Xeon).", "r²SCAN response to a field in VASP, 4 runs (97 to 101 atoms): 863 to 2,120 s each on 16 vCPUs (AMD EPYC, Intel Xeon).", "r²SCAN+rVV10 force constants in VASP, 4 runs (97 to 101 atoms): 464 to 903 s each on 16 vCPUs (AMD EPYC, Intel Xeon).", "r²SCAN+rVV10 elastic constants in VASP, 6 runs (97 to 101 atoms): 671 to 1,448 s each on 16 vCPUs (AMD EPYC, Intel Xeon).", "HSE06 levels in VASP, 4 runs (97 to 101 atoms): 182 to 293 s each on 16 vCPUs (AMD EPYC, Intel Xeon).", "r²SCAN optical spectrum in VASP, 4 runs (97 to 101 atoms): 459 to 788 s each on 16 vCPUs (AMD EPYC, Intel Xeon)."]}